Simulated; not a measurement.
{"formula": "Li2CuW2O8", "space_group": "P-1", "property": "altermagnetism and spin splitting", "method": {"name": "r²SCAN+U (U = 3 eV on Cu and 3 eV on W)", "program": "dft", "known_error": "Its classing of a given order agreed with a second analysis for all 137 antiferromagnets in our tests, so it is as sure as the calculated order and structure."}, "notes": ["These values belong to the calculated collinear order, which may well not be the real one, and another order would have others.", "The values leave out spin–orbit coupling.", "The remaining notes are on the crystal's structure and ground state.", "In our tests on ten oxides and oxychlorides of divalent Cu, the gap in r²SCAN with a U missed measured ones by 0.4 eV on average, and was from 1.0 too narrow to 0.4 too wide.", "r²SCAN+U can choose the wrong magnetic order, or give one to a crystal that really has none."], "structure": {"cell": {"a": 4.988, "b": 5.464, "c": 5.872, "alpha": 71.4, "beta": 85.48, "gamma": 66.54}, "sites": [["Li", "2i", 0.4399, 0.0786, 0.2293], ["Cu", "1a", 0, 0, 0], ["W", "2i", 0.2254, 0.5378, 0.6619], ["O", "2i", 0.1608, 0.2924, 0.433], ["O", "2i", 0.2233, 0.2302, 0.9114], ["O", "2i", 0.2619, 0.7508, 0.8218], ["O", "2i", 0.3542, 0.7207, 0.3547]], "relaxed_in": "r²SCAN+U (U = 3 eV on Cu and 3 eV on W)", "starting_structure": "a measured one from the Crystallography Open Database"}, "values": {"is_altermagnet": false, "largest_spin_moment_within_a_sphere_μB": 0.73}, "measured": ["Measured: ordered moment 0.65 μB (for Cu, at 1.5 K, by neutron diffraction, on a polycrystal)."], "ground_state": {"method": "r²SCAN+U", "program": "dft", "energy_above_hull_meV_per_atom": 0, "magnetic_order": "antiferromagnetic"}, "notes_on_the_results": {"notes": ["In the calculated order, spins are parallel out to 4.99 Å, and opposed in all of the Cu–Cu pairs at 5.46 Å and in all at 5.75 Å. The real crystal's pattern can be another.", "It isn't an altermagnet, since a translation takes one spin's atoms to the other's, which makes the two spins' bands the same at every k-point. None of the orders that were searched is one."]}}